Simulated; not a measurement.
{"formula": "RbTeS3", "space_group": "P-1", "property": "Bader charges", "method": {"name": "r²SCAN+rVV10, with Bader's analysis of the density", "program": "our DFT code", "known_error": "In our tests on over 100 crystals, our DFT code's and VASP's mean charges of an element differed by 0.01 e in the median, and by about 0.3 e at most, in perchlorates, where our DFT code's match a calculation with all the electrons."}, "notes": ["Sites are numbered by element in the order of the structure's list, and are given only where an element's atoms differ by 0.05 e or more.", "A Bader charge is not an oxidation state: in a salt it's usually smaller, and in an alloy it also counts how the atoms share the space.", "Our own script averages the atoms' charges, and gives any maximum of the density on a bond between two like atoms of a non-metal or metalloid to those atoms.", "The values leave out spin–orbit coupling.", "The remaining notes are on the crystal's structure and ground state.", "The gap in r²SCAN+rVV10 is typically 20 to 30% too narrow, by our tests."], "caution": "The crystal's structure or ground state is in some doubt; see the notes after the results.", "structure": {"cell": {"a": 6.636, "b": 6.312, "c": 8.403, "alpha": 69.32, "beta": 69.66, "gamma": 65.97}, "sites": [["Rb", "2i", 0.0111, 0.3089, 0.3464], ["Te", "2i", 0.2988, -0.0115, 0.8771], ["S", "2i", 0.0654, 0.8472, 0.2037], ["S", "2i", 0.3228, 0.3174, 0.9247], ["S", "2i", 0.4944, 0.139, 0.5434]], "relaxed_in": "r²SCAN+rVV10", "starting_structure": "a calculated one from the Alexandria database"}, "values": {"mean_charges_e": {"Rb": 0.83, "Te": 1.24, "S": -0.69}, "charges_of_unlike_sites_e": {"S1": -0.8, "S2": -0.78, "S3": -0.5}, "mean_basin_volumes_Å3": {"Rb": 27.5, "Te": 23.7, "S": 31.6}}, "ground_state": {"method": "r²SCAN+rVV10", "program": "our DFT code", "energy_above_hull_meV_per_atom": 6, "magnetic_order": "none"}, "notes_on_the_results": {"notes": ["The remaining notes are on the crystal's structure and ground state.", "The crystal lies 6 meV per atom above another structure of this formula, one built by analogy in space group P2_1/c."]}, "run_times": {"this_property": ["Our DFT code, r²SCAN+rVV10 single point with Bader charges (10 atoms, 144 k-points): 9 s on 16 vCPUs (AMD EPYC)."]}}